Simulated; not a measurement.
{"subject": "Si₃Ge with P on 6.25% of the Ge sites (7.5×10²⁰ cm⁻³)", "series": ["Dopants on 6.25% of the Ge sites of Si₃Ge (7.5×10²⁰ cm⁻³)", "P on Ge in Si₃Ge"], "host": {"name": "Si₃Ge", "space_group": "P-4m2", "conventional_vectors_ang": {"a": [0.0, -3.886, 0.0], "b": [3.886, 0.0, 0.0], "c": [0.0, 0.0, 5.493]}, "about": "Its lattice was relaxed beforehand in our DFT code, with r²SCAN. It's an ordered model of an alloy whose real crystals are usually disordered.", "conduction_edge_at": "M", "valence_edge_at": "Γ"}, "cell": {"about": "One neutral dopant in a periodic cell with the undoped lattice, so the dopants form an ordered array, all of them substitutional, with no pairs, clusters or compensating defects. It doesn't show whether so much can be dissolved, or how much of it would be active in a real sample. In particular, one neutral dopant can't form a negative DX centre by taking another's electron.", "formula": "Ge15Si48P", "nearest_dopants_apart_ang": 11.0, "vectors_ang": [[0.0, 0.0, -10.985], [7.771, 7.771, 5.493], [7.771, -7.771, -5.493]]}, "structure": {"method": "r²SCAN in VASP 6.6.1 (our patched build), on a k-mesh of 3×3×3, through Γ, with our own optimiser. PBEsol first relaxed 6 starts with no symmetry in a cell of 64 atoms: the dopant on its site, with its neighbours moved out or in, with a bond broken in either of two ways, and shaken. r²SCAN then relaxed the lowest few there, each with the symmetry that it nearly had, and the best once more with no symmetry and a bond stretched. A form with less symmetry is taken only if it's lower by about 0.03 eV. In r²SCAN, a dopant whose valence differs from the replaced atom's began with a moment, and unless one is given lost it, or was lower without it. A hybrid's own relaxation, which wasn't run, might trap a carrier that this leaves free.", "site": "Ge site, beside 4 Si", "point_group": "-42m", "keeps_the_site's_symmetry": true, "dopant's_move_ang": 0.0, "bonds_ang": ["Si 2.351", "Si 2.351", "Si 2.351", "Si 2.351"], "the_replaced_atom's_bonds_ang": ["Si 2.396", "Si 2.396", "Si 2.396", "Si 2.396"], "atoms_near_the_dopant_ang": ["P 0.000 0.000 0.000", "Si 0.000 -1.907 1.374", "Si 0.000 1.907 1.374", "Si 1.907 0.000 -1.374", "Si -1.907 0.000 -1.374", "Si 1.949 1.922 2.726", "Si -1.949 1.922 2.726", "Si -1.922 -1.949 -2.726", "Si 1.922 -1.949 -2.726", "Si 1.922 1.949 -2.726", "Si -1.922 1.949 -2.726", "Si -1.949 -1.922 2.726", "Si 1.949 -1.922 2.726", "Ge 3.874 0.000 0.015", "Ge -3.874 0.000 0.015", "Ge 0.000 3.874 -0.015", "Ge 0.000 -3.874 -0.015"]}, "lattice_strain": {"method": "r²SCAN in VASP 6.6.1 (our patched build): the doped cell's stress, less the undoped cell's and corrected for the plane waves' cutoff and the forces left on its atoms, over the host's stiffness. This is the strain that would free the cell, to first order, averaged over the dopant's orientations. It includes the free carriers' own effect. The bands below are at the undoped lattice, and the gap's further change is the undoped host's under this strain, in r²SCAN.", "known_error": "Against measured lattices, for 17 dopants in Si, Ge, diamond, GaAs, GaSb and two oxides, the median error in the strain over the dopants' density was 0.25 Å³, or 9%, with every sign right, which passed our check. In those oxides, Nb's in SrTiO₃ was 1% too large, and Sn's in In₂O₃ 37% too small. It has no layered host. ", "mean_linear_strain_percent": -0.2, "by_axis_percent": {"across c": -0.232, "along c": -0.137}, "linear_strain_over_the_dopants'_density_ang3": -2.65, "gap's_further_change_eV": -0.017}, "bands": {"method": "Each method is a self-consistent run in VASP 6.6.1 (our patched build) on the structure above, with a Gaussian smearing of 0.08 eV and no spin–orbit coupling. Our own script unfolds its orbitals by projecting them on the host's Bloch states. A doped cell's band edge is where most of the weight of the host's edge state has gone, so the dopant's own states may lie in the gap beyond it. Where the dopant splits degenerate states, an edge or valley is the mean of those that fold onto one k-point of the cell. Changes are from the same cell with no dopant, and an edge's own shift is against the mean potential at the cores of the host's atoms beyond the dopant's neighbours. A share on an atom is that of the weight within all the atoms' spheres. Carriers count as free where over half of their orbital (or 35%, if that gives a whole number of them) lies on the host's few states nearest the edge, or nearly all on its nearest dozen, and the edge itself holds some. Two filled orbitals that share one such state evenly count as one. The plane waves reach 330 eV, with the PAW files Ge_GW, P_GW and Si_GW. The undoped host's Fermi surface for that many carriers comes from fine k-meshes of its primitive cell, in the same method, at 0 K, and gives the rigid bands' values. The unfolded band's shift and slope at 2 pairs of k-points then give the values with the dopant, and those with the same carriers in a uniform background in its place. Those points lie away from the array's Bragg planes, on HSE06's surface for the nearest of 0.5, 1, 2 or 3 carriers in the cell. An ordered array also slows an orbital just by mixing in the host's states that it folds nearby, as a random alloy wouldn't. So the slope is divided by that which the same mixture of up to 14 of the nearest would have in the rigid bands. The Fermi level and the edges keep the array's repulsion between those states, except among nearly level ones, whose mean is taken. The optical mass is ne²/ε₀ωp², with ωp unscreened, so a measured plasma edge lies lower by about √ε∞. It has no enhancement by phonons. None of these functionals has the carriers' dynamical screening, which narrows a real doped crystal's gap, and only the hybrid has part of their exchange. The array folds host states near the conduction edge onto each other, and the dopant's self-consistent potential mixes them. The scattering potential is the root-mean-square matrix element between those that first become nearly level, about 0.21 eV from the edge and 0.57 Å⁻¹ apart, times the cell's volume. Where a second band is nearly level at the same wavevector, the mean includes the element with it too, which may be zero by symmetry. In the Born approximation the rate of scattering between them goes as its square. It isn't a mobility, and says nothing of scattering between other states. It's left out where the dopant mixes them strongly with further levels.", "known_error": "The masses missed our check against measured plasma energies: for 10 pairs of host and dopant, HSE06's median error was 32%, and the meta-GGAs' 19 to 34%. In HSE06, Mo in In₂O₃ got no mass, and counts as a miss. P in Ge was within 1%, Sn in In₂O₃ about 10% too light, C in GaAs 45% too heavy, and Nb in SrTiO₃ 65% too light. Two labs' masses for Al in ZnO themselves differ by a factor of 1.8. The rise of the absorption edge, or of the Fermi level over the valence edge, missed our check: for 10 donors in oxides and GaN, HSE06's was always above the measured one, by a median of 0.24 eV, or 82%, and the meta-GGAs' by 0.23 to 0.29 eV. It had the right order in 39 of the 41 pairs of one lab's samples that differ by over 0.05 eV. The gap's narrowing by carriers missed our check: for Si in β-Ga₂O₃ and Zn in GaAs, HSE06 gave only about 12% of that inferred from measurements, and the meta-GGAs about 5%. In our tests on F in ZnO and Al in Si, a cutoff of 620 eV with finer grids moved the meta-GGAs' change of gap, Fermi level and mass by at most 1%. For Al in 54 atoms of Si, a finer k-mesh moved HSE06's by 3%, 1% and under 1%. The array's shape matters. For 147 dopants in two shapes of cell, scaled to one concentration, r²SCAN's change of gap differed by a median of 0.012 eV (28% of it), and for one in ten by over 0.04 eV, or more than its own size. Between two shapes of cell, for 120 donors and acceptors in r²SCAN, the dopant's effect on the Fermi level differed by a median of 0.006 eV (2% of its depth), and for one in ten by over 0.04 eV (9%). Its effect on the mass differed by under 4% of the mass for nine in ten. ", "HSE06, a screened hybrid": {"k_mesh": "2×2×2, shifted off Γ", "spin": "It was run without spin.", "outcome": "Each dopant gives 1 free electron to the host's conduction band, or 7.5×10²⁰ cm⁻³.", "undoped_gap_eV": 0.908, "gap_change_eV": -0.043, "conduction_edge": {"shift_eV": -0.106, "weight_kept_percent": 97, "on_the_dopant_percent": 4.4}, "valence_edge": {"shift_eV": -0.064, "weight_kept_percent": 98, "on_the_dopant_percent": 1.4}, "next_valleys": [{"band": "conduction", "at": "0.33 of the way from Γ to Z", "from_the_edge_when_undoped_eV": 0.179, "change_eV": 0.019}], "free_electrons": {"with_the_dopant": {"fermi_level_above_the_conduction_edge_eV": 0.42, "fermi_level_above_the_valence_edge_eV": 1.285, "optical_mass_in_electron_masses": 0.433, "unscreened_plasma_energy_eV": 1.55}, "undoped_in_a_uniform_background": {"gap_change_eV": -0.038, "fermi_level_above_the_conduction_edge_eV": 0.409, "optical_mass_in_electron_masses": 0.426, "unscreened_plasma_energy_eV": 1.56}, "undoped_with_rigid_bands": {"fermi_level_above_the_conduction_edge_eV": 0.404, "optical_mass_in_electron_masses": 0.431, "optical_mass_by_axis": {"across c": 0.441, "along c": 0.413}, "unscreened_plasma_energy_eV": 1.55, "states_at_the_fermi_level_per_eV_cm3": 4.1e+21}}, "band_at_the_fermi_surface": {"slope_over_the_undoped_band's": 1.0, "at_each_pair_of_k_points": [1.0, 0.99], "with_only_the_seven_nearest_put_down_to_the_array": 0.99, "with_the_array's_own_slowing": 0.98, "weight_kept_percent": 96, "on_the_dopant_percent": 3.8, "mostly_in_its_shell": "s", "on_the_replaced_atom_when_undoped_percent": 1.7}, "scattering_potential_for_electrons_eV_ang3": 7.0}, "r²SCAN, a meta-GGA": {"k_mesh": "6×6×6, shifted off Γ", "spin": "It was run without spin.", "outcome": "Each dopant gives 1 free electron to the host's conduction band, or 7.5×10²⁰ cm⁻³.", "undoped_gap_eV": 0.553, "gap_change_eV": -0.007, "conduction_edge": {"shift_eV": -0.071, "weight_kept_percent": 97, "on_the_dopant_percent": 4.2}, "valence_edge": {"shift_eV": -0.065, "weight_kept_percent": 98, "on_the_dopant_percent": 1.4}, "next_valleys": [{"band": "conduction", "at": "0.33 of the way from Γ to Z", "from_the_edge_when_undoped_eV": 0.189, "change_eV": 0.007}], "free_electrons": {"with_the_dopant": {"fermi_level_above_the_conduction_edge_eV": 0.406, "fermi_level_above_the_valence_edge_eV": 0.952, "optical_mass_in_electron_masses": 0.449, "unscreened_plasma_energy_eV": 1.52}, "undoped_in_a_uniform_background": {"gap_change_eV": -0.001, "fermi_level_above_the_conduction_edge_eV": 0.397, "optical_mass_in_electron_masses": 0.442, "unscreened_plasma_energy_eV": 1.53}, "undoped_with_rigid_bands": {"fermi_level_above_the_conduction_edge_eV": 0.403, "optical_mass_in_electron_masses": 0.442, "optical_mass_by_axis": {"across c": 0.451, "along c": 0.425}, "unscreened_plasma_energy_eV": 1.53, "states_at_the_fermi_level_per_eV_cm3": 4.2e+21}, "rigid_bands'_change_with_spin_orbit_coupling": {"fermi_level's_depth_eV": 0.0, "optical_mass_percent": 0}}, "band_at_the_fermi_surface": {"slope_over_the_undoped_band's": 0.98, "at_each_pair_of_k_points": [0.98, 0.98], "with_only_the_seven_nearest_put_down_to_the_array": 0.98, "with_the_array's_own_slowing": 0.97, "weight_kept_percent": 96, "on_the_dopant_percent": 3.8, "mostly_in_its_shell": "s", "on_the_replaced_atom_when_undoped_percent": 1.7}}, "TASK, a meta-GGA made for band gaps": {"k_mesh": "6×6×6, shifted off Γ", "spin": "It was run without spin.", "outcome": "Each dopant gives 1 free electron to the host's conduction band, or 7.5×10²⁰ cm⁻³.", "undoped_gap_eV": 0.757, "gap_change_eV": -0.025, "conduction_edge": {"shift_eV": -0.096, "weight_kept_percent": 98, "on_the_dopant_percent": 4.0}, "valence_edge": {"shift_eV": -0.07, "weight_kept_percent": 98, "on_the_dopant_percent": 1.4}, "next_valleys": [{"band": "conduction", "at": "0.33 of the way from Γ to Z", "from_the_edge_when_undoped_eV": 0.254, "change_eV": 0.018}], "free_electrons": {"with_the_dopant": {"fermi_level_above_the_conduction_edge_eV": 0.472, "fermi_level_above_the_valence_edge_eV": 1.203, "optical_mass_in_electron_masses": 0.438, "unscreened_plasma_energy_eV": 1.54}, "undoped_in_a_uniform_background": {"gap_change_eV": -0.025, "fermi_level_above_the_conduction_edge_eV": 0.466, "optical_mass_in_electron_masses": 0.43, "unscreened_plasma_energy_eV": 1.55}, "undoped_with_rigid_bands": {"fermi_level_above_the_conduction_edge_eV": 0.456, "optical_mass_in_electron_masses": 0.431, "optical_mass_by_axis": {"across c": 0.447, "along c": 0.403}, "unscreened_plasma_energy_eV": 1.55, "states_at_the_fermi_level_per_eV_cm3": 4e+21}}, "band_at_the_fermi_surface": {"slope_over_the_undoped_band's": 0.98, "at_each_pair_of_k_points": [0.98, 0.99], "with_only_the_seven_nearest_put_down_to_the_array": 0.98, "with_the_array's_own_slowing": 0.97, "weight_kept_percent": 96, "on_the_dopant_percent": 3.8, "mostly_in_its_shell": "s", "on_the_replaced_atom_when_undoped_percent": 1.6}, "scattering_potential_for_electrons_eV_ang3": 3.0}, "LAK, a meta-GGA made for gaps and bonding": {"k_mesh": "6×6×6, shifted off Γ", "spin": "It was run without spin.", "outcome": "Each dopant gives 1 free electron to the host's conduction band, or 7.5×10²⁰ cm⁻³.", "undoped_gap_eV": 0.929, "gap_change_eV": -0.011, "conduction_edge": {"shift_eV": -0.076, "weight_kept_percent": 97, "on_the_dopant_percent": 4.6}, "valence_edge": {"shift_eV": -0.066, "weight_kept_percent": 98, "on_the_dopant_percent": 1.3}, "next_valleys": [{"band": "conduction", "at": "0.33 of the way from Γ to Z", "from_the_edge_when_undoped_eV": 0.156, "change_eV": 0.011}], "free_electrons": {"with_the_dopant": {"fermi_level_above_the_conduction_edge_eV": 0.372, "fermi_level_above_the_valence_edge_eV": 1.29, "optical_mass_in_electron_masses": 0.462, "unscreened_plasma_energy_eV": 1.5}, "undoped_in_a_uniform_background": {"gap_change_eV": 0.003, "fermi_level_above_the_conduction_edge_eV": 0.359, "optical_mass_in_electron_masses": 0.454, "unscreened_plasma_energy_eV": 1.51}, "undoped_with_rigid_bands": {"fermi_level_above_the_conduction_edge_eV": 0.365, "optical_mass_in_electron_masses": 0.454, "optical_mass_by_axis": {"across c": 0.462, "along c": 0.437}, "unscreened_plasma_energy_eV": 1.51, "states_at_the_fermi_level_per_eV_cm3": 4.4e+21}}, "band_at_the_fermi_surface": {"slope_over_the_undoped_band's": 0.98, "at_each_pair_of_k_points": [0.98, 0.98], "with_only_the_seven_nearest_put_down_to_the_array": 0.98, "with_the_array's_own_slowing": 0.97, "weight_kept_percent": 96, "on_the_dopant_percent": 4.0, "mostly_in_its_shell": "s", "on_the_replaced_atom_when_undoped_percent": 1.6}}, "agreement": "The methods agree on the number of free carriers. At the undoped lattice the gap narrows in HSE06, TASK and LAK, and changes by no more than 0.01 eV in r²SCAN. Against the rigid bands', the optical mass changes by no more than 8% in HSE06, r²SCAN, TASK and LAK."}, "run_times": ["PBEsol relaxation of a doped cell in VASP, 6 runs (64 atoms): 176 to 500 s each on 8 vCPUs (AMD EPYC, Intel Xeon).", "r²SCAN relaxation of a doped cell in VASP (64 atoms): 601 s on 16 vCPUs (AMD EPYC).", "r²SCAN relaxation of a doped cell in VASP (64 atoms): 1,093 s on 32 vCPUs (AMD EPYC).", "r²SCAN bands of the doped cell in VASP (64 atoms): 543 s on 32 vCPUs (Intel Xeon).", "r²SCAN stress of the doped cell in VASP (64 atoms): 1,193 s on 32 vCPUs (AMD EPYC).", "r²SCAN stress of the undoped cell in VASP (64 atoms): 1,461 s on 32 vCPUs (AMD EPYC).", "r²SCAN bands of the undoped cell in VASP (64 atoms): 530 s on 32 vCPUs (Intel Xeon).", "r²SCAN bands of the undoped cell with carriers in a uniform background in VASP (64 atoms): 568 s on 32 vCPUs (AMD EPYC).", "TASK bands of the doped cell in VASP (64 atoms): 643 s on 32 vCPUs (Intel Xeon).", "TASK bands of the undoped cell in VASP (64 atoms): 717 s on 32 vCPUs (Intel Xeon).", "TASK bands of the undoped cell with carriers in a uniform background in VASP (64 atoms): 790 s on 32 vCPUs (Intel Xeon).", "LAK bands of the doped cell in VASP (64 atoms): 479 s on 32 vCPUs (AMD EPYC).", "LAK bands of the undoped cell in VASP (64 atoms): 839 s on 32 vCPUs (Intel Xeon).", "LAK bands of the undoped cell with carriers in a uniform background in VASP (64 atoms): 668 s on 32 vCPUs (Intel Xeon).", "HSE06 bands of the doped cell in VASP (64 atoms): 1,972 s on 32 vCPUs (AMD EPYC).", "HSE06 bands of the undoped cell in VASP (64 atoms): 1,950 s on 32 vCPUs (AMD EPYC).", "HSE06 bands of the undoped cell with carriers in a uniform background in VASP (64 atoms): 1,661 s on 32 vCPUs (Intel Xeon)."]}